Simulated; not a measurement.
{"formula": "Mg4Te3S", "space_group": "Pmn2_1", "property": "spin–orbit splittings at the band edges", "method": {"name": "r²SCAN with spin–orbit coupling", "program": "dft", "known_error": "In our tests on 11 semiconductors with no atom heavier than tellurium, r²SCAN's split-off energies were typically 5% under the measured ones (in Carrier and Wei, arXiv:cond-mat/0403409), while its gaps are usually too narrow, and its spin splittings have had only one test against measurement (Sakano et al., arXiv:1205.3005)."}, "notes": ["The bands, and so the gap, were made self-consistent with spin–orbit coupling, with no atom moved.", "The remaining notes are on the crystal's structure and ground state.", "The gap in r²SCAN+rVV10 is typically 20 to 30% too narrow, by our tests.", "With spin–orbit coupling a gap in r²SCAN+rVV10 is usually too narrow, so it needn't be nearer the real one than the gap without."], "caution": "The crystal's structure or ground state is in some doubt; see the notes after the results.", "values": {"r²SCAN_gap_without_the_coupling_eV": 3.13, "r²SCAN_gap_with_the_coupling_eV": 2.95, "valence_top_at": "Γ", "conduction_bottom_at": "Γ", "valence_spin_splitting_meV": 0, "valence_spin_splitting_coefficient_α_eV_Å": 0.14, "conduction_spin_splitting_meV": 0, "conduction_spin_splitting_coefficient_α_eV_Å": "under 0.05"}, "structure": {"cell": {"a": 8.837, "b": 7.648, "c": 7.172}, "sites": [["Mg", "2a", 0, 0.1335, 0], ["Mg", "2a", 0, 0.8259, 0.4546], ["Mg", "4b", 0.2308, 0.6783, 0.0009], ["Te", "2a", 0, 0.1581, 0.6114], ["Te", "4b", 0.2481, 0.3301, 0.1127], ["S", "2a", 0, 0.8285, 0.1112]], "relaxed_in": "r²SCAN+rVV10", "starting_structure": "a calculated one from the Alexandria database"}, "ground_state": {"method": "r²SCAN+rVV10", "program": "dft", "energy_above_hull_meV_per_atom": 28, "magnetic_order": "none"}, "notes_on_the_results": {"notes": ["Without the coupling, neither edge is a threefold level that lies clear of the other bands, so no split-off energy is given.", "Spins at the valence edge: the band's two branches lie within 1 meV of each other. Near Γ they part by 2αk, with a linear coefficient α of 0.14 eV Å along [1 0 0] and next to nothing across it. The spins keep mostly to one axis, along [0 1 0]. Their component along it makes up 99% of their squared length, with each direction of k weighted by its splitting squared. By the same measure, Rashba's pattern makes up 59%.", "Spins at the conduction edge: the band's two branches lie within 1 meV of each other. Near Γ they have no splitting that is linear in k, or one with a coefficient under 0.05 eV Å.", "The remaining notes are on the crystal's structure and ground state.", "Learned potentials relaxed some other structures of this formula and put them higher, and DFT didn't calculate them, so one may still be lower."]}, "run_times": {"this_property": ["r²SCAN single point, 2 runs (16 atoms): 15 s (24 k-points) and 38 s (96 k-points) on 4 vCPUs (AMD EPYC).", "r²SCAN single point with band energies (16 atoms, 24 k-points, bands at 57 k-points): 16 s on 16 vCPUs (AMD EPYC).", "r²SCAN single point with band energies (16 atoms, 24 k-points, bands at 11 k-points): 25 s on 4 vCPUs (AMD EPYC).", "r²SCAN+SOC single point with band energies (16 atoms, 24 k-points, with a search for the band edges over many further k-points): 2.1 min on 16 vCPUs (AMD EPYC).", "Together these used 43 vCPU-minutes."]}}